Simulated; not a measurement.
{"formula": "Y6As3P2Se", "space_group": "C2/m", "property": "electric field gradients and quadrupole couplings", "method": {"name": "r²SCAN", "program": "dft", "known_error": "In our tests on 74 crystals, 83 quadrupole couplings of various elements lay typically 10% from the measured ones, and within 25% four times in five, though small ones can be far off."}, "notes": ["The gradients are for atoms at rest. Vzz is the tensor's principal value of largest size. A coupling is the size of eQVzz/h, for the isotope's tabulated quadrupole moment Q (Stone, IAEA, INDC(NDS)-0833, 2021). A site's number counts its element's sites in the structure's order."], "caution": "Some of these results are doubtful; see the notes after them.", "values": {"sites": {"Y1": {"Vzz_1e21_V_per_m2": 0.14, "asymmetry": 0.24}, "Y2": {"Vzz_1e21_V_per_m2": 2.93, "asymmetry": 0.01}, "Y3": {"Vzz_1e21_V_per_m2": -3.22, "asymmetry": 0.13}, "As1": {"Vzz_1e21_V_per_m2": 1.57, "asymmetry": 0.57, "Vzz_axis": "towards a neighbouring Y", "isotope": "75As", "quadrupole_coupling_size_MHz": 11.8, "highest_NQR_line_MHz": 6.19}, "As2": {"Vzz_1e21_V_per_m2": -1.0, "asymmetry": 0.62, "Vzz_axis": "at 19° to its shortest bond (to Y)", "isotope": "75As", "quadrupole_coupling_size_MHz": 7.54, "highest_NQR_line_MHz": 4.01}, "P": {"Vzz_1e21_V_per_m2": -0.31, "asymmetry": 0.33}, "Se": {"Vzz_1e21_V_per_m2": -1.32, "asymmetry": 0.53}}}, "structure": {"cell": {"a": 17.757, "b": 4.076, "c": 8.157, "beta": 103.22}, "sites": [["Y", "4i", 0.1688, 0, 0.08], ["Y", "4i", 0.1702, 0, 0.5902], ["Y", "4i", 0.4977, 0, 0.241], ["As", "2a", 0, 0, 0], ["As", "4i", 0.3354, 0, 0.6663], ["P", "4i", 0.3337, 0, 0.1677], ["Se", "2c", 0, 0, 0.5]], "relaxed_in": "r²SCAN", "starting_structure": "a calculated one from the Alexandria database"}, "ground_state": {"method": "r²SCAN", "program": "dft", "energy_above_hull_meV_per_atom": 9, "magnetic_order": "none"}, "notes_on_the_results": {"notes": ["By Löwdin's projections, As1's p orbital along the axis of Vzz holds 1.35 electrons, and the two across it 1.36 each on average; As2's p orbital along the axis of Vzz holds 1.37 electrons, and the two across it 1.36 each on average. These counts move charge from anions to cations, so they compare only between sites with like neighbours, and to about 0.03 electron. In our tests an imbalance of under 0.2 electron followed the gradient poorly.", "At Y1, Y2, Y3, P and Se, a coarser mesh of k-points may change the gradient by up to a quarter, or by 0.04 × 10²¹ V/m² where it is small."]}, "run_times": {"this_property": ["r²SCAN single point with electric field gradients, 2 runs (12 atoms): 11 s (288 k-points) and 25 s (756 k-points) on 16 vCPUs (AMD EPYC).", "r²SCAN single point (12 atoms, 288 k-points): 22 s on 16 vCPUs (AMD EPYC).", "Together these used 15 vCPU-minutes."]}}